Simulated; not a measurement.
{"formula": "CsTcF6", "space_group": "R-3m", "property": "band gap", "method": {"name": "HSE06, without phonons or spin–orbit coupling", "program": "dft", "known_error": "In our one test on a magnet of a 4d or 5d metal HSE06's gap was about 2 eV wider than the measured one, and in 44 magnetic insulators of 3d metals it missed by 0.7 eV on average."}, "notes": ["Coordinates of k are in the reciprocal axes of the conventional cell.", "The remaining notes are on the crystal's structure and ground state.", "r²SCAN can choose the wrong magnetic order, or give one to a crystal that really has none."], "caution": "The crystal's structure or ground state is in some doubt; see the notes after the results.", "values": {"band_gap_eV": 1.96, "gap_type": "direct", "valence_top_at": "zone-boundary point k = (0.5, 0.5, 0)", "conduction_bottom_at": "zone-boundary point k = (0.5, 0.5, 0)", "least_direct_gap_eV": 1.96}, "structure": {"cell": {"a": 8.014, "c": 7.992}, "sites": [["Cs", "3a", 0, 0, 0], ["Tc", "3b", 0, 0, 0.5], ["F", "18h", 0.11, 0.89, 0.6366]], "relaxed_in": "r²SCAN", "starting_structure": "a guess, made by putting other elements into another crystal's structure, and relaxing or resizing it with learned potentials"}, "ground_state": {"method": "r²SCAN", "program": "dft", "energy_above_hull_meV_per_atom": 0, "band_gap_eV": 0.3, "magnetic_order": "ferromagnetic", "kind_of_order_is_decided_in_this_method": false}, "notes_on_the_results": {"notes": ["Both edges belong to the majority spin.", "The remaining notes are on the crystal's structure and ground state.", "The magnetic order is undecided, since the lowest states are too close to rank with confidence.", "A distortion to a lower symmetry shifts atoms by up to 0.03 Å, which is averaged out in the structure that is given."]}, "run_times": {"this_property": ["HSE06 single point with band energies (8 atoms, 48 k-points, bands at 2 k-points, spin-polarised): 44 s on 16 vCPUs (Intel Xeon)."]}}